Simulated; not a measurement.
{"formula": "TmCu3S3", "space_group": "R-3", "property": "band gap", "method": {"name": "HSE06, without phonons or spin–orbit coupling", "program": "our DFT code", "known_error": "In our tests on 80 compounds of Cu or Ag, HSE06 missed the measured gap by 0.35 eV on average, and was usually too narrow."}, "notes": ["Real 4f levels can lie within the gap, and absorb light below it.", "Coordinates of k are in the reciprocal axes of the conventional cell.", "The remaining notes are on the crystal's structure and ground state.", "Tm is calculated as trivalent, with its 4f electrons held in the core, so their moment and levels are left out. Its PAW file is pslibrary's, regenerated with an added f projector that was set by agreement with VASP.", "Tm's empty 4f level may really lie below the conduction band, and narrow the gap."], "values": {"band_gap_eV": 2.39, "gap_type": "indirect", "valence_top_at": "Γ", "conduction_bottom_at": "zone-boundary point k = (0.5, 0, 0.5)", "least_direct_gap_eV": 2.54, "least_direct_gap_at": "Γ"}, "structure": {"cell": {"a": 6.623, "c": 18.877}, "sites": [["Tm", "6c", 0, 0, 0.1664], ["Cu", "18f", 0, 0.3379, 0.6236], ["S", "18f", 0.0006, 0.3323, 0.7507]], "relaxed_in": "r²SCAN", "starting_structure": "a calculated one from the Materials Project"}, "ground_state": {"method": "r²SCAN", "program": "our DFT code", "energy_above_hull_meV_per_atom": 0, "band_gap_eV": 1.69, "magnetic_order_without_4f_moments": "none"}, "run_times": {"this_property": ["Our DFT code, HSE06 single point with band energies (14 atoms, 50 k-points, bands at 3 k-points): 1.9 min on 16 vCPUs (Intel Xeon)."]}}